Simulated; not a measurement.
{"formula": "BaPdTeO6", "space_group": "P312", "property": "lattice thermal conductivity", "of": {"temperature_K": 300}, "method": {"name": "the phonons' Boltzmann equation with three-phonon, four-phonon and isotope scattering, and wave-like tunnelling between branches, on forces from r²SCAN", "program": "The DFT code, phono3py 4.13 and FourPhonon 1.3, with our own scripts for the force constants", "known_error": "In our test of r²SCAN near 300 K on 44 crystals that are bonded in three dimensions, it lay typically 13% above single crystals' measured values and 50% above polycrystals', and one in ten was off by a factor of 2."}, "notes": ["The crystal is taken as perfectly ordered, and any mixing of its elements on one kind of site, as in a solid solution, would usually lower the conductivity, and greatly if their masses differ widely.", "The conductivity is a mean over directions, for the perfect lattice as it is at 0 K, whether or not that survives to this temperature.", "The force constants were fitted to the forces in 158 randomly displaced supercells, with Born charges found by perturbation theory with r²SCAN.", "The strongest bonds set the cubic forces' share, which says little of a loosely held atom.", "The carriers' medians are weighted by the heat that each mode carries, and that of the free path needn't be the product of the other two. These medians follow whichever modes still carry the heat, so more scattering can raise them.", "The carriers' speed along a direction is only its part that way, and the figures that name no direction are of the mean.", "Branches are counted from the lowest at each wavevector.", "The phonons' mesh has 1,089 wavevectors, and a listed mode's share of the heat is that of all its equivalent wavevectors together. The modes nearest Γ also stand for the longer waves that the mesh misses, so their shares, and those of the lowest frequencies, depend on the mesh.", "Tunnelling between branches is in the conductivity, and is left out of the shares of the heat and of the medians.", "The grains' walls are taken to scatter every phonon. The values by axis within one grain include tunnelling.", "Wavevectors q are in the reciprocal axes of the conventional cell.", "The values leave out spin–orbit coupling.", "The remaining notes are on the crystal's structure and ground state.", "In our tests on compounds of Rh, Ir, Pd, Pt or Au with oxygen or a halogen, the gap in r²SCAN was typically 30 to 50% narrower than HSE06's, which may itself be too wide."], "values": {"conductivity_W_per_m_K": 8.2, "conductivity_by_axis_W_per_m_K": {"a": 10, "b": 10, "c": 4.4}, "isotopically_pure_conductivity_W_per_m_K": 8.3, "conductivity_in_100_nm_grains_W_per_m_K": 6.0, "conductivity_by_axis_within_one_100_nm_grain_W_per_m_K": {"a": 7.5, "b": 7.5, "c": 2.9}, "frequency_below_which_heat_is_carried_in_100_nm_grains_cm-1": {"50%": 87, "90%": 279}, "percent_of_heat_by_the_lowest_three_branches_in_100_nm_grains": 52, "lattice_thermal_diffusivity_mm2_per_s": 4.0, "isochoric_heat_capacity_MJ_per_m3_K": 2.02, "heat_carriers": {"median_free_path_nm": 24, "median_speed_km_per_s": 2.5, "median_lifetime_ps": 12, "percent_of_heat_capacity_that_carries_half_the_heat": 4.3}, "heat_carriers_along_the_best_direction": {"median_speed_km_per_s": 2.0, "median_lifetime_ps": 11, "percent_of_heat_capacity_that_carries_half_the_heat": 3.0}, "heat_carriers_along_the_worst_direction": {"median_speed_km_per_s": 1.7, "median_lifetime_ps": 16, "percent_of_heat_capacity_that_carries_half_the_heat": 0.77}, "frequency_below_which_heat_is_carried_cm-1": {"50%": 72, "90%": 250}, "percent_of_heat_by_frequency_cm-1": {"0 to 50": 29, "50 to 100": 38, "100 to 150": 10, "150 to 200": 9, "200 to 250": 4, "250 to 300": 5, "300 to 350": 3, "over 350": 2}, "percent_of_heat_by_branch": {"1": 16, "2": 21, "3": 24, "4": 4, "5": 3, "6": 8, "7 to 27": 23}, "modes_that_carry_the_most_heat": [{"branch": 3, "at": "q = (1/11, 0, 0)", "equivalent_wavevectors": 6, "frequency_cm-1": 39, "speed_km_per_s": 5.6, "lifetime_ps": 58, "percent_of_heat": 6.7}, {"branch": 2, "at": "q = (1/11, 0, 1/9)", "equivalent_wavevectors": 12, "frequency_cm-1": 26, "speed_km_per_s": 2.8, "lifetime_ps": 61, "percent_of_heat": 3.0}, {"branch": 3, "at": "q = (1/11, 0, 1/9)", "equivalent_wavevectors": 12, "frequency_cm-1": 46, "speed_km_per_s": 5.1, "lifetime_ps": 17, "percent_of_heat": 2.8}, {"branch": 3, "at": "q = (0, 0, 1/9)", "equivalent_wavevectors": 2, "frequency_cm-1": 29, "speed_km_per_s": 4.5, "lifetime_ps": 72, "percent_of_heat": 1.9}, {"branch": 3, "at": "q = (1/11, 1/11, 0)", "equivalent_wavevectors": 6, "frequency_cm-1": 64, "speed_km_per_s": 4.7, "lifetime_ps": 22, "percent_of_heat": 1.3}, {"branch": 1, "at": "q = (1/11, 0, 1/9)", "equivalent_wavevectors": 12, "frequency_cm-1": 24, "speed_km_per_s": 3.0, "lifetime_ps": 23, "percent_of_heat": 1.3}, {"branch": 2, "at": "q = (1/11, 1/11, 0)", "equivalent_wavevectors": 6, "frequency_cm-1": 34, "speed_km_per_s": 2.9, "lifetime_ps": 45, "percent_of_heat": 1.0}, {"branch": 3, "at": "q = (2/11, 0, 1/9)", "equivalent_wavevectors": 12, "frequency_cm-1": 75, "speed_km_per_s": 3.8, "lifetime_ps": 15, "percent_of_heat": 1.0}], "heat_capacity_weighted_anharmonic_linewidth_percent_of_frequency": 0.78, "cubic_forces_at_classical_thermal_displacements_percent_of_harmonic": 14, "four_phonon_percent_of_heat_carrying_phonons_scattering": 6, "tunnelling_percent_of_conductivity": 2}, "structure": {"cell": {"a": 5.22, "c": 5.841}, "sites": [["Ba", "1a", 0, 0, 0], ["Pd", "1d", "1/3", "2/3", 0.5], ["Te", "1f", "2/3", "1/3", 0.5], ["O", "6l", 0.3798, 0.0095, 0.6873]], "relaxed_in": "r²SCAN", "starting_structure": "a calculated one from the Alexandria database"}, "ground_state": {"method": "r²SCAN", "program": "dft", "energy_above_hull_meV_per_atom": 0, "magnetic_order": "none"}, "notes_on_the_results": {"notes": ["The conductivity would be 7% higher without four-phonon scattering, and unchanged in the relaxation-time approximation.", "Our own correction for the longest sound waves, which phono3py's mesh samples poorly, gives 8% of the conductivity.", "By the fitted force constants, the lowest optical mode at Γ is 93 cm⁻¹, moving the atoms mostly perpendicular to c, with 70% of its kinetic energy on Ba and 11% on Te; and the lowest mode of the waves that double the cell, at L, is 50 cm⁻¹, moving the atoms mostly perpendicular to c, with 47% of its kinetic energy on Ba, 19% on Te, 19% on O and 14% on Pd. A mode can be low because its atoms are heavy, so these shares needn't show which atom is held most loosely.", "A separate calculation of its harmonic spectrum, by frozen waves, found no imaginary mode at its own wavevectors."]}, "run_times": {"this_property": ["Drawing of randomly displaced supercells: 1 s on 4 vCPUs (Intel Xeon).", "r²SCAN single point, 146 runs: from 9 s (27 atoms, 2×2×2 k-mesh) to 34 s (45 atoms, 2×2×2 k-mesh) on 4 vCPUs (AMD EPYC), summing to 46 min.", "r²SCAN single point, 16 runs (45 atoms): from 9 s to 14 s (both of those: 9 k-points) on 16 vCPUs, summing to 3.0 min.", "r²SCAN DFPT permittivity and Born charges with their ground state (9 atoms, 5×5×5 k-mesh, further k-points of its own for the field's response): 51 s on 4 vCPUs (Intel Xeon Platinum 8124M).", "phono3py and FourPhonon, phonon Boltzmann transport with three-phonon scattering and randomly sampled four-phonon processes, after a fit of force constants to given forces (9 atoms, 1,089 three-phonon q-points): 5.3 min on 16 vCPUs (Intel Xeon).", "Together these used 5.3 vCPU-hours."]}}